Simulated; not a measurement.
{"formula": "PuO2(NO3)", "space_group": "Imm2", "property": "magnetic ground state among collinear orders", "method": {"name": "r²SCAN+rVV10", "program": "dft", "known_error": "On compounds of Ce, Yb and the actinides in our tests, it told rightly whether a magnet has a net moment or is an antiferromagnet in 29 of 41, and gave moments to 30 of 43 that have no magnetic order."}, "notes": ["The moments are spins alone, and a site's is that within a sphere whose radius is about 0.4 of its atom's shortest bond.", "A label such as O3 counts that element's sites, in the structure's order.", "The values with spin–orbit coupling rest on a further run, with no atom moved and the spins started along c. All the others leave it out. A small change in an actinide's spin doesn't show that the coupling matters little.", "A partly filled 5f shell has several states in r²SCAN, and a calculation can end in one that is up to 0.1 eV per atom above the lowest, with another gap and another ranking of the magnetic orders.", "The moments on plutonium are the spins alone, without the orbital moment, which opposes the spin and is usually as large or larger. The real moments on plutonium, and their order, may be quite different, or they may vanish.", "r²SCAN puts the filled 5f levels of plutonium too high and the empty ones too low, so the real gap may be much wider than r²SCAN's, as it was by 1.5 to 2 eV in our tests of three dioxides.", "With spin–orbit coupling a gap in r²SCAN+rVV10 is usually too narrow, so it needn't be nearer the real one than the gap without."], "caution": "Some of these results are doubtful; see the notes after them.", "structure": {"cell": {"a": 4.985, "b": 8.842, "c": 4.453}, "sites": [["Pu", "2a", 0, 0, 0], ["N", "2b", 0, 0.5, 0.123], ["O", "2b", 0, 0.5, 0.4068], ["O", "4c", 0.279, 0, 0.4946], ["O", "4d", 0, 0.1988, 0.9979]], "relaxed_in": "r²SCAN+rVV10", "starting_structure": "a calculated one from the Alexandria database"}, "values": {"magnetic_order": "antiferromagnetic", "kind_of_order_is_decided_in_this_method": true, "net_moment_μB_per_formula_unit": 0.0, "site_moments_μB": {"Pu": [2.33, -2.33], "O3": [0.12, -0.12]}, "with_spin_orbit": {"sizes_of_spin_moments_μB": {"Pu": 2.2}}, "without_it_on_the_same_k_points": {"sizes_of_spin_moments_μB": {"Pu": 2.33}}, "list_of_orders": [{"order": "the ground state's order (spins opposed in none of the Pu–Pu pairs at 4.45 Å, all at 4.99 Å and half at 5.54 Å)", "energy_meV_per_magnetic_atom": -0.5}, {"order": "spins opposed in all of the Pu–Pu pairs at 4.45 Å, all at 4.99 Å and half at 5.54 Å", "energy_meV_per_magnetic_atom": -0.3}, {"order": "spins opposed in none of the Pu–Pu pairs at 4.45 Å, none at 4.99 Å and all at 5.54 Å", "energy_meV_per_magnetic_atom": -0.3}, {"order": "spins opposed in all of the Pu–Pu pairs at 4.45 Å, none at 4.99 Å and half at 5.54 Å", "energy_meV_per_magnetic_atom": -0.1}, {"order": "parallel spins", "energy_meV_per_magnetic_atom": 0}]}, "ground_state": {"method": "r²SCAN+rVV10", "program": "dft", "energy_above_hull_meV_per_atom": 0}, "notes_on_the_results": {"notes": ["By their coarse meshes of k-points, the list's energies can be several meV off.", "The lowest orders that were compared lie within 1 meV per magnetic atom of each other, so in this method the crystal would order only below about 10 K, if at all, unless other pairs of spins couple more strongly.", "Spins are parallel out to 4.45 Å, and opposed in all of the Pu–Pu pairs at 4.99 Å and in half at 5.54 Å. The spins form alternating (110) layers, 4.3 Å apart.", "This is the lowest state found from six collinear starts. The list's distances and energies, per Pu, are from rougher runs with fewer k-points, on the structure relaxed from parallel spins. With the full k-points, and relaxed only where that promised a gain, this state lies 0.5 meV per Pu below parallel spins. Relaxing this order promised next to no gain, so its structure is the one to which the parallel start relaxed. The list leaves out the state without moments, which lies at +2023."]}}